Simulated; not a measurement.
{"formula": "HfNiP", "space_group": "P6_3/mmc", "property": "orbital make-up of the electronic states", "method": {"name": "r²SCAN, with Löwdin's projections of the states", "program": "our DFT code", "known_error": "In our tests on 61 crystals, our DFT code and VASP agreed within 0.05 eV on a centre and 1 point on a share nine times in ten, but another choice of orbitals often changes a share by 10 to 60% of itself, and typically moves a centre by 0.1 eV, or by 0.3 for an early metal's d and 0.7 for a metal's p."}, "notes": ["Our DFT code projects the states on free atoms' orbitals, made orthogonal by Löwdin's method, and our own script averages over energy, so counts and shares are approximate.", "A shell's centre is the mean energy of the middle 80% of its filled states, over all its element's atoms, and its marks are the means around their 10% and 90% points. Its count includes its share of the bonds, so a formally empty shell has one too.", "Energies are from the Fermi level, and states are counted down to −12 eV, or −17 for Hf 5d and P 3p. A shell may have gaps between its marks, so its centre is a mean and needn't be a level. Weight in a distant band can pull a mark far out, and the centre too.", "Densities of states are of both spins, and are converged to about 5%, except beside narrow peaks and in dips. Those at the Fermi level are averaged over about 0.1 eV, so beside a steep edge they take in its tail.", "The rest of the states lies in shells that aren't named, such as most elements' outer s, or in no orbital, as between the atoms. Most metals' empty p shells aren't projected on, so their neighbours' counts and shares take in part of that weight.", "These states are calculated without spin–orbit coupling, which would split Hf 5d."], "structure": {"cell": {"a": 3.708, "c": 14.448}, "sites": [["Hf", "2a", 0, 0, 0], ["Hf", "2b", 0, 0, 0.25], ["Ni", "4f", "1/3", "2/3", 0.1234], ["P", "4f", "1/3", "2/3", 0.6265]], "relaxed_in": "r²SCAN", "starting_structure": "a calculated one from the Alexandria database"}, "values": {"filled_shells": {"Hf 5d": {"electrons_per_atom": 3.2, "centre_eV": -3.09, "lower_mark_eV": null, "upper_mark_eV": -0.5}, "Ni 3d": {"electrons_per_atom": 8.8, "centre_eV": -2.78, "lower_mark_eV": -5.0, "upper_mark_eV": -1.3}, "P 3p": {"electrons_per_atom": 3.8, "centre_eV": -5.01, "lower_mark_eV": -7.0, "upper_mark_eV": -1.6}}, "states_at_the_fermi_level_per_eV_per_atom": 0.5, "mean_states_per_eV_per_atom_in_ranges_from_the_fermi_level": {"−1.5 to 0 eV": 0.58, "−0.3 to 0 eV": 0.44, "0 to 0.3 eV": 0.41, "0 to 1.5 eV": 0.26}, "shares_at_the_fermi_level_percent": {"Hf 5d": 55, "Ni 3d": 31, "P 3p": 6, "the rest": 8}, "states_at_the_fermi_level_per_eV_per_atom_of_its_element": {"Hf 5d": 0.83, "Ni 3d": 0.46, "P 3p": 0.096}}, "ground_state": {"method": "r²SCAN", "program": "our DFT code", "energy_above_hull_meV_per_atom": 0, "magnetic_order": "none"}, "notes_on_the_results": {"notes": ["Part of Hf 5d lies far down, among the s bands, which pull its lower mark down to −8.6 eV, so that isn't given as a value.", "Within 1.5 eV of the Fermi level the density of states, per eV and atom and averaged over about 0.1 eV, is highest (0.96) at −1.35 eV. Within 1.5 eV of the Fermi level it is lowest (0.085) at +1.15 eV."]}, "run_times": {"this_property": ["Our DFT code, r²SCAN single point with density of states (12 atoms, 363 k-points, 2,000-point k-mesh for the density of states): 26 s on 16 vCPUs (Intel Xeon)."]}}